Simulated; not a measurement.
{"title": "Dissociative adsorption, on bare W(110): WF₆ dissociates at its bond to F", "sort": "dissociative adsorption", "process": "Steps of this sort occur in chemical vapour and atomic layer deposition. These molecules and this surface are one of many combinations that were calculated for comparison, and need not be a working process.", "equation": "WF₆ → WF₅* + F*", "notation": "A star marks what is bound to the surface.", "surface": "bare W(110)", "molecules": ["WF₆, tungsten hexafluoride"], "series": [{"series": "on several surfaces: WF₆ dissociates at its bond to F", "what_changes": "the surface", "here": "bare W(110)"}, {"series": "on bare W(110): MF₆ dissociates at its bond to F", "what_changes": "the central atom M", "here": "W"}, {"series": "on bare W(110): WL₆ dissociates at its bond to L", "what_changes": "the ligand L", "here": "F"}, {"series": "on bare W(110): WF₆ loses one F after another, the first as it arrives from the gas", "what_changes": "the number of ligands already lost", "here": 0}], "method": {"slab": "The slab was cut from the bulk crystal, with 4 atomic layers. The lowest 2 are held at the bulk's places. The cell has r²SCAN+rVV10's own lattice constants. For this record DFT relaxed all but the 32 held atoms of the slab's 64 (W₆₄), in a periodic cell of 10.95 by 10.95 Å at 109° (1.13 nm²) that is 25 Å high.", "dft": "Plane-wave PAW DFT in our DFT code, with a cutoff of 570 eV (around which the plane waves fade out), a 3×3 mesh of k-points centred on Γ, Gaussian smearing of 0.2 eV and a dipole correction. Each gas is one molecule in a box, at the same cutoff. Structures were converged on r²SCAN+rVV10's own forces, to 0.03 eV/Å unless a doubt says otherwise, by our optimiser, in which a learned potential only chooses the next point. Each energy is then a single point with a search for lower electronic states, magnetic ones included. The values in rev-vdW-DF2 and RPBE are such single points on r²SCAN+rVV10's structures, and not those methods' own minima or saddles. RPBE has no dispersion term, so can put a state that dispersion binds, as it does a large adsorbed molecule, far too high.", "search": "Paths were searched with the potential PET-MAD (PET-MAD-S 1.6, learned from r²SCAN without spin), with D3(BJ) added. From 8 choices of reacting atoms it relaxed 160 poses with the bonds half made, tried to climb from 32 of them to saddles, and drove the bonds from 20 other starts, and found 9 paths, repeats included. The choices were of these sorts: over one W atom; with the molecule's W brought to a W atom bonded to ten W, and its F to a W atom bonded to ten W; with only the ligand brought to a W atom bonded to ten W. A second learned potential made 184 further searches for saddles and relaxed 200 poses of the adsorbed gas. The path that is given began as the second potential's proposal. 3 of the lowest paths were then tried in DFT. The record gives one that runs downhill from the gas if there is one, and otherwise the lowest, preferring those without side reactions. Each saddle has a negative curvature in DFT, and was followed down on both sides. A lower path, or another reaction altogether, may exist. Any barrier between the gas and the path's start wasn't searched for in DFT.", "zero_point_terms": "They are harmonic, from the vibrations of 9 atoms at and around the reacting bonds, with all the others held. Each is for r²SCAN+rVV10's own states, and needn't suit a method whose value is between others.", "warnings": "The optimiser's points go through the program's interface for dynamics, which can warn of a trajectory's energy whenever the search jumps to an unrelated structure. A real change of electronic state at a given structure shows against its single point, and is then listed as a doubt."}, "known_errors": ["This sort of step missed our check against measurements. Against 10 barriers from the gas to the dissociation of H₂, CH₄ and NH₃ on elemental metals, derived from experiments, r²SCAN+rVV10 was off by 0.34 eV on average (55% of their mean size), and too low in 9. Of 24 differences over 0.3 eV between those cases, r²SCAN+rVV10 had the right sign in 24, and was off by 0.26 eV (35%) on average. Most of the references are for a rigid face, where ours relaxes. That of H₂ on Ru is on the way in from the gas, where ours is a later saddle. No precursor was checked.", "In 97 random steps of this kind, searched with one potential, a second search with twice the tries found a path more than 0.1 eV lower, or one with no barrier, in 16, where barriers averaged 0.9 eV. Three slower ones hadn't ended, and neither search can find a mechanism that wasn't among its routes.", "On our structures, mostly of non-metals, VASP's single points repeated 133 of r²SCAN+rVV10's barriers to 0.008 eV on average (1% of their mean size), and 159 reaction energies to 0.012 eV (1%). A finer k-mesh moved such values by under 0.01 eV on average (under 1%), and by 0.17 eV at most.", "Energies are electronic ones, extrapolated to no smearing, with no zero-point, thermal or entropy terms and no spin–orbit coupling. They hold for this slab and coverage, and the slab's size wasn't varied for this case."], "doubts": ["Some of these results are doubtful; see the notes after them."], "reacting_bonds": {"site_and_mechanism": "with the molecule's W brought to a W atom bonded to ten W, and its F to a W atom bonded to ten W", "bonds_to_break": ["W65–F67"], "pairs_that_the_search_drew_together": ["W65–W52", "F67–W64"]}, "outcome": "One saddle was found on the path.", "values": [{"quantity": "barrier", "definition": "The energy of the saddle less that of the adsorbed complex. The path itself starts 0.09 eV above the latter, and no barrier between those two was calculated.", "eV": {"r²SCAN+rVV10": 0.09, "rev-vdW-DF2": 0.08, "RPBE": 0.14}, "agreement": "The slab's 2 methods with dispersion span 0.01 eV.", "zero_point_term_to_add_eV": {"r²SCAN+rVV10": -0.01}}, {"quantity": "saddle's energy from the gas", "definition": "The energy of the saddle less that of the reactants apart. It's negative where the saddle lies below the gas's level.", "eV": {"r²SCAN+rVV10": -2.1, "rev-vdW-DF2": -1.57, "RPBE": -0.24}, "agreement": "The slab's 2 methods with dispersion agree on the sign, and span 0.53 eV, or 25% of r²SCAN+rVV10's value. RPBE, without dispersion, has the same sign as r²SCAN+rVV10.", "zero_point_term_to_add_eV": {"r²SCAN+rVV10": 0.01}}, {"quantity": "reverse barrier", "definition": "The energy of the saddle less that of the path's end.", "eV": {"r²SCAN+rVV10": 1.6, "rev-vdW-DF2": 1.46, "RPBE": 1.24}, "agreement": "The slab's 2 methods with dispersion span 0.14 eV, or 9% of r²SCAN+rVV10's value.", "zero_point_term_to_add_eV": {"r²SCAN+rVV10": 0.03}}, {"quantity": "adsorption energy", "definition": "The energy of the adsorbed complex less that of the reactants apart. It's negative where the gas binds, before it reacts. Only places near the reacting sites were searched.", "eV": {"r²SCAN+rVV10": -2.19, "rev-vdW-DF2": -1.66, "RPBE": -0.38}, "agreement": "The slab's 2 methods with dispersion agree on the sign, and span 0.53 eV, or 24% of r²SCAN+rVV10's value. RPBE, without dispersion, has the same sign as r²SCAN+rVV10.", "zero_point_term_to_add_eV": {"r²SCAN+rVV10": 0.01}}, {"quantity": "reaction energy", "definition": "The energy of the path's end less that of the reactants apart. It's negative where the step releases energy. The product is the minimum in which this path ends, and may not be the lowest.", "eV": {"r²SCAN+rVV10": -3.7, "rev-vdW-DF2": -3.03, "RPBE": -1.48}, "agreement": "The slab's 2 methods with dispersion agree on the sign, and span 0.67 eV, or 18% of r²SCAN+rVV10's value. RPBE, without dispersion, has the same sign as r²SCAN+rVV10.", "zero_point_term_to_add_eV": {"r²SCAN+rVV10": -0.02}}, {"quantity": "reaction energy to the lowest product found", "definition": "The same equation's energy, to the lowest product of a separate search over sites and conformers, which a learned potential proposed and DFT relaxed. No path to that product was calculated. This case's series take this value. Its route or site, before it relaxed: with only the ligand brought to a W atom bonded to ten W. In it F66 is bonded to W51 and W52.", "eV": {"r²SCAN+rVV10": -3.77, "rev-vdW-DF2": -3.1, "RPBE": -1.55}, "agreement": "The slab's 2 methods with dispersion agree on the sign, and span 0.67 eV, or 18% of r²SCAN+rVV10's value. RPBE, without dispersion, has the same sign as r²SCAN+rVV10."}], "rate_constants": {"about": "log₁₀ of rates in s⁻¹ over one saddle at one site, by harmonic transition-state theory. Each takes its method's energies, and r²SCAN+rVV10's quantum vibrations of the atoms that the zero-point terms cover, with those under 50 cm⁻¹ raised to that. The spread is that of the methods with dispersion. It isn't the whole error, since tunnelling, other paths, anharmonic motion and the other atoms' entropy are left out. None is given where a barrier is too low for the theory, or from a molecule that the method binds by under 3kT. They haven't been checked against measurements, and aren't rates of growth or etching.", "tables": [{"of": "From the adsorbed complex over the saddle. The molecule can desorb instead, so this doesn't rank gases by how readily they react.", "rates": [{"celsius": 100, "log10_per_second": {"r²SCAN+rVV10": 11.1, "rev-vdW-DF2": 11.2, "RPBE": 10.3}, "spread_in_decades": 0.1}, {"celsius": 200, "log10_per_second": {"r²SCAN+rVV10": 11.3, "rev-vdW-DF2": 11.4, "RPBE": 10.7}, "spread_in_decades": 0.1}, {"celsius": 300, "log10_per_second": {"r²SCAN+rVV10": 11.5, "rev-vdW-DF2": 11.5, "RPBE": 11.0}, "spread_in_decades": 0.0}, {"celsius": 400, "log10_per_second": {"r²SCAN+rVV10": 11.6, "rev-vdW-DF2": 11.6, "RPBE": 11.2}, "spread_in_decades": 0.0}]}, {"of": "Backwards from the path's end over the saddle.", "rates": [{"celsius": 100, "log10_per_second": {"r²SCAN+rVV10": -9.5, "rev-vdW-DF2": -7.6, "RPBE": -4.6}, "spread_in_decades": 1.9}, {"celsius": 200, "log10_per_second": {"r²SCAN+rVV10": -4.9, "rev-vdW-DF2": -3.4, "RPBE": -1.1}, "spread_in_decades": 1.5}, {"celsius": 300, "log10_per_second": {"r²SCAN+rVV10": -1.9, "rev-vdW-DF2": -0.7, "RPBE": 1.3}, "spread_in_decades": 1.2}, {"celsius": 400, "log10_per_second": {"r²SCAN+rVV10": 0.2, "rev-vdW-DF2": 1.2, "RPBE": 2.9}, "spread_in_decades": 1.0}]}]}, "notes": ["In the potential, 2 of the 9 paths that were found reached the product with no saddle."], "states": {"about": "All of these are r²SCAN+rVV10's, unless a key names another method. An atom's number is its place in the cell, and a bonded neighbour is any atom within about 1.3 times the sum of the covalent radii, which at a saddle can be a mere contact. Energies count from the surface before the step, with any arriving gas far away. An imaginary wavenumber is from DFT's curvature along a direction that the optimiser's model gave, so its size is a lower limit. Where a molecule has no bound empty level, its LUMO is a state of its box. A d band's centre is taken from 10 eV below the Fermi level to 5 eV above. The dipole is the whole cell's, and is positive where its positive end is on top.", "in_order": [{"state": "the surface before the step", "is": "a minimum", "bonded_neighbours_Å": {"W52": "10 W at 2.68 to 3.16", "W64": "10 W at 2.68 to 3.16"}, "bader_charges_e": {"W52": -0.06, "W64": -0.06}, "work_function_eV": 4.99, "d_band_centres_from_the_fermi_level_eV": {"W52": -0.2, "W64": -0.2}, "dipole_e_Å": 0.06}, {"state": "the arriving gas", "is": "a molecule of WF₆", "lengths_Å": {"W65–F67": 1.84}, "bonded_neighbours_Å": {"W65": "F71 1.84, F70 1.84, F69 1.84, F66 1.84, F67 1.84, F68 1.84", "F67": "W65 1.84"}, "bader_charges_e": {"W65": 3.51, "F67": -0.58}, "homo_lumo_gap_eV": {"r²SCAN+rVV10": 5.94}}, {"state": "the adsorbed complex", "is": "a minimum off the path, the lowest that was found with the gas whole, which may lie at another site", "energy_eV": -2.19, "lengths_Å": {"W65–F67": 2.05, "F67–W52": 2.09, "F69–W63": 2.1}, "bonded_neighbours_Å": {"W52": "F67 2.09, 11 W at 2.68 to 3.24", "W63": "F69 2.10, 11 W at 2.68 to 3.25", "W65": "F66 1.84, F70 1.84, F71 1.87, F69 2.05, F67 2.05, F68 2.05, W64 2.84, W52 3.24, W63 3.25", "F67": "W65 2.05, W52 2.09", "F69": "W65 2.05, W63 2.10"}, "bader_charges_e": {"W52": 0.29, "W63": 0.29, "W65": 2.65, "F67": -0.72, "F69": -0.72, "sum over the atoms from the gas": -1.28}, "work_function_eV": 5.54, "dipole_e_Å": -0.29, "other_bonds_since_the_reactants": "W52–F67, W63–W65, W63–F69, W64–W65 and W64–F68 formed"}, {"state": "the path's start", "is": "a minimum", "energy_eV": -2.1, "lengths_Å": {"W65–F67": 2.07, "W65–W52": 2.95, "F67–W64": 2.92}, "other_bonds_since_the_reactants": "W52–F67, W53–W65, W53–F69, W56–W65 and W56–F68 formed"}, {"state": "the saddle", "is": "a saddle", "energy_eV": -2.1, "lengths_Å": {"W65–F67": 2.1, "W65–W52": 2.87, "F67–W64": 2.71}, "imaginary_wavenumber_per_cm": 17, "bonded_neighbours_Å": {"W52": "F67 2.11, 11 W at 2.70 to 3.25", "W64": "10 W at 2.67 to 3.19", "W65": "F70 1.85, F71 1.86, F66 1.87, F69 2.04, F68 2.07, F67 2.10, W52 2.87, W53 3.14, W56 3.16", "F67": "W65 2.10, W52 2.11"}, "bader_charges_e": {"W52": 0.2, "W64": 0.02, "W65": 2.52, "F67": -0.72, "sum over the atoms from the gas": -1.4}, "work_function_eV": 5.69, "dipole_e_Å": -0.38, "other_bonds_since_the_reactants": "W52–F67, W53–W65, W53–F69, W56–W65 and W56–F68 formed"}, {"state": "the path's end", "is": "a minimum", "energy_eV": -3.7, "lengths_Å": {"W65–F67": 4.44, "W65–W52": 2.65, "F67–W64": 2.15}, "bonded_neighbours_Å": {"W52": "F70 2.20, 11 W at 2.65 to 3.35", "W64": "F67 2.15, 10 W at 2.66 to 3.23", "W65": "F66 1.91, F70 1.97, F69 1.98, F71 1.99, F68 1.99, W52 2.65, W53 2.65, W56 2.94, W49 2.94", "F67": "W63 2.11, W64 2.15"}, "bader_charges_e": {"W52": 0.2, "W64": 0.22, "W65": 2.04, "F67": -0.72, "sum over the atoms from the gas": -2.07}, "work_function_eV": 5.77, "dipole_e_Å": -0.43, "other_bonds_since_the_reactants": "W49–W65, W49–F71, W52–F70, W53–W65, W53–F69, W56–W65, W56–F68 and W63–F67 formed"}]}, "structures": {"about": "Positions in Å of the reacting groups and the atoms that hold them, with the vacuum along +z. The slab is periodic in its plane, so two bonded atoms may be printed a cell apart. The minima and saddles are r²SCAN+rVV10's.", "the path's start": "W49 3.66 5.19 12.62; W52 4.58 2.53 12.71; W53 6.39 5.22 12.75; W56 7.28 2.57 12.76; W63 2.73 -0.01 12.61; W64 1.80 2.59 12.61; W65 5.71 3.49 15.26; F66 6.74 3.87 16.77; F67 3.87 2.76 14.66; F68 7.56 2.71 14.81; F69 6.71 5.20 14.79; F70 5.51 1.84 16.07; F71 4.46 4.68 15.93", "the saddle": "W49 3.66 5.20 12.62; W52 4.58 2.52 12.70; W53 6.39 5.21 12.74; W56 7.29 2.56 12.76; W63 2.73 -0.02 12.61; W64 1.81 2.60 12.63; W65 5.54 3.48 15.22; F66 6.54 3.85 16.76; F67 3.67 2.77 14.58; F68 7.40 2.69 14.82; F69 6.59 5.18 14.79; F70 5.27 1.85 16.05; F71 4.28 4.70 15.84", "the path's end": "W49 3.69 5.14 12.75; W52 4.53 2.52 12.65; W53 6.45 5.26 12.68; W56 7.26 2.61 12.75; W63 2.76 -0.04 12.65; W64 1.75 2.57 12.67; W65 5.48 3.87 14.72; F66 5.47 3.86 16.63; F67 2.02 1.14 14.24; F68 7.09 2.72 14.91; F69 6.62 5.48 14.87; F70 4.35 2.26 14.83; F71 3.86 5.01 14.91"}, "notes_on_the_results": {"doubts": ["One of the potential's lowest adsorbed complexes reacted as DFT relaxed it, by this step or another, so there may be a way with no barrier, or a deeper well before the saddle."]}, "run_times": ["search for the step's paths with the learned potential PET-MAD and D3(BJ) (71 atoms): 2,871 s on 16 vCPUs (AMD EPYC).", "first guesses at the step's saddles with the learned potential PET-MAD and D3(BJ) (71 atoms): 224 s on 16 vCPUs (AMD EPYC).", "searches for saddles and their ends with a learned potential, and not DFT, 3 runs (71 atoms): 42 to 200 s each on one shared H100.", "turning groups about their bonds, with no energies: 2 s on 4 vCPUs (AMD EPYC).", "relaxations with a learned potential, and not DFT, 2 runs (71 atoms): 31 to 52 s each on one shared H100.", "checks of the proposed structures with the learned potential PET-MAD and D3(BJ), 2 runs (71 atoms): 28 to 76 s each on 8 vCPUs (Intel Xeon).", "r²SCAN+rVV10 relaxation in our DFT code, with the learned potential PET-MAD choosing the steps, 8 runs (64 to 71 atoms): 118 to 660 s each on 16 vCPUs (AMD EPYC).", "r²SCAN+rVV10 single point in our DFT code, with a search for lower electronic states, 11 runs (64 to 71 atoms): 576 to 2,453 s each on 16 vCPUs (AMD EPYC).", "r²SCAN+rVV10 relaxation of a molecule in our DFT code, with the learned potential PET-MAD choosing the steps (7 atoms): 19 s on 8 vCPUs (AMD EPYC).", "r²SCAN+rVV10 single point of a molecule in our DFT code, with a search for lower electronic states (7 atoms): 31 s on 8 vCPUs (AMD EPYC).", "r²SCAN+rVV10 search for saddles and their ends in our DFT code, with the learned potential PET-MAD choosing the steps (71 atoms): 6,104 s on 16 vCPUs (AMD EPYC).", "r²SCAN+rVV10 relaxation in our DFT code, with the learned potential PET-MAD choosing the steps (71 atoms): 1,293 s on 32 vCPUs (AMD EPYC).", "r²SCAN+rVV10 single point in our DFT code, with a search for lower electronic states (71 atoms): 399 s on 32 vCPUs (AMD EPYC).", "search for the lowest product with the learned potential PET-MAD and D3(BJ) (71 atoms): 280 s on 16 vCPUs (Intel Xeon).", "rev-vdW-DF2 single point in our DFT code, with a search for lower electronic states, 2 runs (64 to 71 atoms): 414 to 436 s each on 16 vCPUs (AMD EPYC).", "RPBE single point in our DFT code, with a search for lower electronic states, 2 runs (64 to 71 atoms): 457 to 483 s each on 16 vCPUs (AMD EPYC).", "rev-vdW-DF2 single point of a molecule in our DFT code, with a search for lower electronic states (7 atoms): 14 s on 8 vCPUs (AMD EPYC).", "RPBE single point of a molecule in our DFT code, with a search for lower electronic states (7 atoms): 11 s on 8 vCPUs (AMD EPYC).", "rev-vdW-DF2 single points on 3 structures in our DFT code, with a search for lower electronic states (71 atoms): 1,098 s on 16 vCPUs (AMD EPYC).", "RPBE single points on 3 structures in our DFT code, with a search for lower electronic states (71 atoms): 1,190 s on 16 vCPUs (AMD EPYC).", "r²SCAN+rVV10 force constants by finite differences in our DFT code, 4 runs (64 to 71 atoms): 455 to 2,295 s each on 16 vCPUs (AMD EPYC).", "r²SCAN+rVV10 force constants by finite differences in our DFT code (7 atoms): 131 s on 8 vCPUs (AMD EPYC)."]}